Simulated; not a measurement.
{"formula": "YScS2", "space_group": "R3m", "property": "orbital make-up of the electronic states", "method": {"name": "r²SCAN, with Löwdin's projections of the states", "program": "our DFT code", "known_error": "In our tests on 61 crystals, our DFT code and VASP agreed within 0.05 eV on a centre and 1 point on a share nine times in ten, but another choice of orbitals often changes a share by 10 to 60% of itself, and typically moves a centre by 0.1 eV, or by 0.3 for an early metal's d and 0.7 for a metal's p."}, "notes": ["Our DFT code projects the states on free atoms' orbitals, made orthogonal by Löwdin's method, and our own script averages over energy, so counts and shares are approximate.", "A shell's centre is the mean energy of the middle 80% of its filled states, over all its element's atoms, and its marks are the means around their 10% and 90% points. Its count includes its share of the bonds, so a formally empty shell has one too.", "Energies are from the Fermi level, and states are counted down to −17 eV. A shell may have gaps between its marks, so its centre is a mean and needn't be a level. Weight in a distant band can pull a mark far out, and the centre too.", "Densities of states are of both spins, and are converged to about 5%, except beside narrow peaks and in dips. Those at the Fermi level are averaged over about 0.1 eV, so beside a steep edge they take in its tail.", "The rest of the states lies in shells that aren't named, such as most elements' outer s, or in no orbital, as between the atoms. Most metals' empty p shells aren't projected on, so their neighbours' counts and shares take in part of that weight.", "The d shells of Y and Sc are wide enough to take in part of the neighbours' states, so their weight in the filled states and at the Fermi level can be too high."], "caution": "The crystal's structure or ground state is in some doubt; see the notes after the results.", "structure": {"cell": {"a": 3.728, "c": 19.581}, "sites": [["Y", "3a", 0, 0, 0], ["Sc", "3a", 0, 0, 0.178], ["S", "3a", 0, 0, 0.5808], ["S", "3a", 0, 0, 0.7615]], "relaxed_in": "r²SCAN", "starting_structure": "a calculated one from the Alexandria database"}, "values": {"filled_shells": {"Y 4d": {"electrons_per_atom": 2.2, "centre_eV": null, "lower_mark_eV": null, "upper_mark_eV": -0.5}, "Sc 3d": {"electrons_per_atom": 1.9, "centre_eV": null, "lower_mark_eV": null, "upper_mark_eV": -0.5}, "S 3p": {"electrons_per_atom": 4.7, "centre_eV": -5.32, "lower_mark_eV": -6.7, "upper_mark_eV": -4.1}}, "states_at_the_fermi_level_per_eV_per_atom": 0.2, "mean_states_per_eV_per_atom_in_ranges_from_the_fermi_level": {"−1.5 to 0 eV": 0.32, "−0.3 to 0 eV": 0.15, "0 to 0.3 eV": 0.31, "0 to 1.5 eV": 0.77}, "shares_at_the_fermi_level_percent": {"Sc 3d": 49, "Y 4d": 38, "S 3p": 5, "the rest": 8}, "states_at_the_fermi_level_per_eV_per_atom_of_its_element": {"Y 4d": 0.3, "Sc 3d": 0.4, "S 3p": 0.021}}, "ground_state": {"method": "r²SCAN", "program": "our DFT code", "energy_above_hull_meV_per_atom": 31, "magnetic_order": "none"}, "notes_on_the_results": {"notes": ["Part of Y 4d lies far down, among the s bands, which pull its lower mark down to −11.2 eV, and can pull its centre too, which comes out at −3.64 eV, so neither is given as a value.", "Part of Sc 3d lies far down, among the s bands, which pull its lower mark down to −9.7 eV, and can pull its centre too, which comes out at −3.71 eV, so neither is given as a value.", "Within 1.5 eV of the Fermi level the density of states, per eV and atom and averaged over about 0.1 eV, is highest (1.14) at +0.60 eV. Within 1.5 eV of the Fermi level it is lowest (0.11) at the lower end of that range.", "The remaining notes are on the crystal's structure and ground state.", "Another structure of this formula, one from the Materials Project in space group R-3m, lies 9 meV per atom below the crystal."]}, "run_times": {"this_property": ["Our DFT code, r²SCAN single point with density of states (4 atoms, 11×11×11 k-mesh, 21×21×21 k-mesh for the density of states): 14 s on 16 vCPUs (AMD EPYC)."]}}